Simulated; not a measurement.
{"formula": "Ti6Nb3Au", "space_group": "P2_1/m", "property": "relaxed structure and formation energy", "method": {"name": "r²SCAN", "program": "our DFT code", "known_error": "On alloys and other crystals with few anions or none in our tests, it missed measured formation enthalpies by 0.05 eV per atom and volumes by 1.5% on average. Its competing phases and elements may have used any of our builds. Put on one zero, their energies agreed within 0.13 meV per atom in nine of ten, but about one magnetic run in fifty ended in another state."}, "notes": ["A learned potential took the relaxation's first steps, and DFT finished it. No distortion of lower symmetry was looked for, except any that an order of spins or orbitals brings, so the crystal may be unstable against one.", "The values with spin–orbit coupling rest on a further run, with no atom moved and the spins started along c. All the others leave it out. In our tests on six compounds, our DFT code and VASP differed by 0.01 eV per atom on average in the coupling's effect on the formation energy.", "The hull is built from a list of measured and predicted phases of these elements, in the same method. Most of those were relaxed by a learned potential and then loosely by DFT, which in a few left the potential's cell as it was.", "In our tests the cohesive energies of 22 transition metals missed by 0.4 eV per atom on average, and a compound carries its elements' errors in proportion.", "The states at the Fermi level are averaged over about 0.1 eV.", "A label such as Ti1 counts that element's sites, in the structure's order.", "The formation energy is relative to ω-Ti (lower in r²SCAN than its usual form), bcc Nb and fcc Au.", "Our list of phases has no other structure of this formula, so none was compared.", "r²SCAN can give a metal moments that are too large, or that the real one lacks, and can choose the wrong order."], "values": {"formation_energy_eV_per_atom": -0.07, "energy_above_hull_meV_per_atom": 85, "cohesive_energy_eV_per_atom": 5.15, "band_gap_eV": 0.0, "states_at_fermi_level_per_eV_per_atom": 1.08, "unenhanced_sommerfeld_coefficient_mJ_per_K2_per_mol_of_atoms": 2.54, "density_g_per_cm3": 7.3, "volume_Å3_per_atom": 17.35, "magnetic_order": "antiferromagnetic", "kind_of_order_is_decided_in_this_method": true, "net_moment_μB_per_formula_unit": 0.0, "formation_energy_with_spin_orbit_eV_per_atom": -0.081, "band_gap_with_spin_orbit_eV": 0.0, "states_at_fermi_level_with_spin_orbit_per_eV_per_atom": 1.07, "dimensions_of_bonding": 3, "is_polar": false, "nearest_neighbours_Å": {"Ti–Au": 2.74, "Ti–Nb": 2.74, "Ti–Ti": 2.82}, "neighbours": {"Ti1": "7 Nb at 2.81 to 2.92 Å and 7 Ti (1 at 2.82 and 6 at 3.19 to 3.32 Å)", "Ti2 and Ti5": "4 Nb at 2.76 to 2.85 Å, 3 Au at 2.82 to 2.91 Å and 7 Ti at 2.94 to 3.30 Å", "Ti3": "8 Ti at 2.82 to 2.96 Å, 4 Nb (1 at 3.13, 1 at 3.16 and 2 at 3.18 Å) and 2 Au at 3.28 Å", "Ti4": "1 Au at 2.74 Å, 4 Nb (2 at 2.74, 1 at 2.75 and 1 at 2.85 Å) and 9 Ti at 2.84 to 3.44 Å", "Ti6": "5 Nb at 2.74 to 2.88 Å, 1 Au at 2.79 Å and 8 Ti at 2.84 to 3.32 Å", "Nb1": "8 Ti at 2.75 to 2.83 Å, 1 Au at 3.25 Å and 5 Nb (2 at 3.27, 1 at 3.32 and 2 at 3.35 Å)", "Nb2": "11 Ti at 2.74 to 3.18 Å and 3 Nb (1 at 3.32 and 2 at 3.35 Å)", "Nb3": "9 Ti at 2.74 to 3.16 Å, 1 Au at 3.26 Å and 4 Nb (2 at 3.27 and 2 at 3.28 Å)", "Au": "10 Ti (8 at 2.74 to 2.91 and 2 at 3.28 Å) and 2 Nb at 3.25 and 3.26 Å"}, "shortest_distances_of_other_pairs_Å": {"Au–Au": 3.39}, "lowest_mixture_of_other_formulas": [{"formula": "Ti3Au", "space_group": "Pm-3n", "share_of_atoms": 0.4, "formation_energy_eV_per_atom": -0.387, "structure_is_from": "the Materials Project"}, {"formula": "Nb", "share_of_atoms": 0.3}, {"formula": "Ti", "share_of_atoms": 0.3}], "energy_above_that_mixture_meV_per_atom": 85}, "structure": {"cell": {"a": 7.971, "b": 4.599, "c": 9.901, "beta": 107.02}, "sites": [["Ti", "2e", 0.0476, 0.25, 0.4034], ["Ti", "2e", 0.2468, 0.25, 0.9939], ["Ti", "2e", 0.3472, 0.25, 0.3063], ["Ti", "2e", 0.4403, 0.25, 0.607], ["Ti", "2e", 0.6552, 0.25, 0.2001], ["Ti", "2e", 0.8568, 0.25, 0.8046], ["Nb", "2e", 0.1492, 0.25, 0.7021], ["Nb", "2e", 0.7356, 0.25, 0.5006], ["Nb", "2e", 0.9587, 0.25, 0.1042], ["Au", "2e", 0.5568, 0.25, 0.8958]], "relaxed_in": "r²SCAN", "before_relaxation": {"source": "a calculated one from the Alexandria database", "space_group": "P2_1/m", "cell": {"a": 7.951, "b": 4.608, "c": 9.861, "beta": 106.73}, "sites": [["Ti", "2e", 0.0438, 0.25, 0.4029], ["Ti", "2e", 0.2458, 0.25, 0.9934], ["Ti", "2e", 0.3401, 0.25, 0.3067], ["Ti", "2e", 0.4436, 0.25, 0.6046], ["Ti", "2e", 0.6541, 0.25, 0.203], ["Ti", "2e", 0.8625, 0.25, 0.8049], ["Nb", "2e", 0.1525, 0.25, 0.7017], ["Nb", "2e", 0.7348, 0.25, 0.502], ["Nb", "2e", 0.9612, 0.25, 0.106], ["Au", "2e", 0.5591, 0.25, 0.8953]]}}, "run_times": {"relaxation_and_ground_state": ["The learned potential PET-MAD, first guess at the structure, which DFT may not use (20 atoms): 17 s on 4 vCPUs (AMD EPYC).", "Our DFT code, r²SCAN single point (20 atoms, 32 k-points, spin-polarised): 2.7 min on 4 vCPUs (Intel Xeon).", "Our DFT code, r²SCAN relaxation, 2 runs (spin-polarised, 8 steps): 2.6 min (20 atoms, 120 k-points) and 3.3 min (40 atoms, 60 k-points) on 16 vCPUs (Intel Xeon).", "Our DFT code, r²SCAN single point, 54 runs: from 10 s (20 atoms, 96 k-points, light settings) to 4.3 min (40 atoms, 48 k-points, spin-polarised, light settings) on 16 vCPUs, summing to 80 min.", "Our DFT code, r²SCAN single point with band energies (40 atoms, 140 k-points, bands at 117 k-points, spin-polarised): 4.3 min on 16 vCPUs (Intel Xeon).", "Our DFT code, r²SCAN single point with density of states (40 atoms, 30 k-points, 240-point k-mesh for the density of states, spin-polarised): 2.4 min on 16 vCPUs (Intel Xeon).", "Our DFT code, r²SCAN+SOC single point with density of states (40 atoms, 30 k-points, 240-point k-mesh for the density of states): 13 min on 16 vCPUs (Intel Xeon).", "Together these used 28 vCPU-hours."]}}